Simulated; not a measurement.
{"formula": "AgCuF6", "space_group": "P312", "property": "dielectric response", "method": {"name": "r²SCAN finite displacements for the vibrations and the Born charges, by forces and Berry phases, and HSE06 perturbation theory for the electronic permittivity, at 0 K, in its magnetic order", "program": "dft", "known_error": "In our tests of this method on magnetic insulators in which HSE06 gave a value, most of them with a U, the electronic permittivity was typically 5% from the measured one (12 crystals, whose mean errors reached 10%), and the static one typically 7% (15, many measured at room temperature, whose mean errors reached 21%), but no tested crystal had a moment on a 4d or 5d metal."}, "notes": ["Perturbation theory here doesn't take r²SCAN with spin, so the electronic permittivity is HSE06's, on the same structure.", "The indices and the reflectance, at normal incidence, hold well below the gap and above the vibrations, and the polarisability is by Clausius and Mossotti's relation. A single permittivity is a mean over directions, and the single index and the reflectance follow from the mean electronic permittivity. The principal indices are listed lowest first, and the birefringence is their spread.", "Tensors have x along a and y in the plane of a and b, and a Born tensor is that of the atom at its site's listed position, with a row for each direction of the field.", "The listed frequencies are harmonic, at Γ and transverse, with each degenerate set given once. Stability away from Γ wasn't calculated.", "The static permittivity is for a cell that keeps its shape, so it leaves out any part from a piezoelectric strain.", "The remaining notes are on the crystal's structure and ground state.", "r²SCAN can choose the wrong magnetic order, or give one to a crystal that really has none."], "caution": "Some of these results are doubtful; see the notes after them.", "values": {"static_permittivity": 7.87, "electronic_permittivity": 5.32, "ionic_permittivity": 2.55, "refractive_index": 2.31, "principal_refractive_indices": [2.215, 2.215, 2.48], "birefringence": 0.265, "reflectance_below_the_gap": 0.156, "electronic_polarisability_Å3_per_formula_unit": 13.4, "static_permittivity_tensor": [[6.87, 0, 0], [0, 6.87, 0], [0, 0, 9.86]], "electronic_permittivity_tensor": [[4.91, 0, 0], [0, 4.91, 0], [0, 0, 6.15]], "born_charges_e": [{"site": "Ag", "mean": 3.28, "tensor": [[2.98, 0, 0], [0, 2.98, 0], [0, 0, 3.87]]}, {"site": "Cu", "mean": 3.32, "tensor": [[2.88, 0, 0], [0, 2.88, 0], [0, 0, 4.18]]}, {"site": "F", "mean": -1.1, "tensor": [[-0.58, 0.07, 0.08], [-0.16, -1.37, -0.8], [-0.11, -1.18, -1.34]]}], "infrared_active_frequencies_cm-1": [138, 154, 198, 233, 236, 303, 333, 355, 444, 486, 489], "permittivity_that_each_adds": [0.03, 0.07, 0.16, 0.16, 0.01, 0.05, 0.18, 0.01, 0.2, 0.99, 0.67], "other_optical_frequencies_cm-1": [269, 308, 473], "highest_polar_longitudinal_frequency_cm-1": 595}, "structure": {"cell": {"a": 4.852, "c": 4.649}, "sites": [["Ag", "1a", 0, 0, 0], ["Cu", "1d", "1/3", "2/3", 0.5], ["F", "6l", 0.019, 0.3515, 0.2635]], "relaxed_in": "r²SCAN", "starting_structure": "a calculated one from the Alexandria database"}, "ground_state": {"method": "r²SCAN", "program": "dft", "energy_above_hull_meV_per_atom": 12, "magnetic_order": "ferrimagnetic"}, "notes_on_the_results": {"notes": ["Of the 2.55 that the ions add to the mean permittivity, 0.99 comes from the vibration at 486 cm⁻¹ (kinetic energy 77% F and 19% Cu) and 0.67 from that at 489 cm⁻¹ (79% F and 20% Cu). The lowest vibration that adds 0.1 or more is at 198 cm⁻¹ (74% F and 22% Ag), and adds 0.16. The polar vibrations' mean frequency, weighted by what each adds and taken over inverse squares, is 372 cm⁻¹. That leaves out those under 198 cm⁻¹, which together add only 0.10.", "The lowest optical vibration's kinetic energy is 91% F, and the highest one's 79% F and 20% Cu.", "Where the gap without exact exchange is narrow or closed, as it is here, HSE06's electronic permittivity can be far off.", "For comparison, the crystal was relaxed again and calculated wholly in PBEsol, with a U of 5 eV on Ag and 7 eV on Cu. Its volume there is 0.9% larger. Its gap on the k-mesh is then 0.79 eV. That gives a mean electronic permittivity of 8.73 and a static one of 11.2, with the lowest vibration at 130 cm⁻¹. That relaxation, and any run in PBEsol with phonons or Berry phases, count in this record's times, but not in its values.", "The remaining notes are on the crystal's structure and ground state.", "Another structure of this formula, one from Alexandria in space group R-3, lies 11 meV per atom below the crystal.", "Without a U, the gap in r²SCAN of a compound with moments on an open d shell can be several times too narrow."]}, "run_times": {"this_property": ["r²SCAN finite-difference Γ-point phonons with their ground state (8 atoms, 7×7×7 k-mesh, spin-polarised): 1.7 min on 16 vCPUs (Intel Xeon).", "r²SCAN single point with Berry-phase polarisation (8 atoms, 8×8×8 k-mesh, spin-polarised): 24 s on 4 vCPUs (Intel Xeon).", "r²SCAN single point with Berry-phase polarisation, 8 runs (8 atoms, 8×8×8 k-mesh, spin-polarised): 12 to 43 s each on 16 vCPUs, summing to 3.9 min.", "HSE06 single point (8 atoms, 96 k-points, spin-polarised): 22 s on 16 vCPUs (Intel Xeon).", "HSE06 DFPT permittivity and Born charges with their ground state (8 atoms, 96 k-points, further k-points of its own for the field's response, spin-polarised): 2.2 min on 16 vCPUs (AMD EPYC).", "PBEsol+U single point, 2 runs (8 atoms, spin-polarised): 8 s (5×5×5 k-mesh) and 15 s (8×8×8 k-mesh) on 4 vCPUs (AMD EPYC).", "PBEsol+U relaxation (8 atoms, 252 k-points, spin-polarised, 6 steps): 21 s on 4 vCPUs (AMD EPYC).", "PBEsol+U single point with band energies, 3 runs (8 atoms, 8×8×8 k-mesh, spin-polarised): from 11 s (bands at 30 k-points) to 29 s (bands at 141 k-points) on 4 vCPUs (AMD EPYC), summing to 52 s.", "PBEsol+U DFPT Γ-point phonons, permittivity and Born charges with their ground state (8 atoms, 7×7×7 k-mesh, further k-points of its own for the field's response, spin-polarised): 2.0 min on 16 vCPUs (Intel Xeon).", "Together these used 2.9 vCPU-hours."]}}